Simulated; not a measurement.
{"formula": "AgBiSeS", "space_group": "P6_3mc", "property": "infrared spectrum", "method": {"name": "r²SCAN+rVV10, from the harmonic vibrations at Γ and the Born charges, with the response to a field in r²SCAN", "program": "dft", "known_error": "In our tests of r²SCAN on 200 measured infrared and Raman lines of 41 crystals, half of the frequencies were within 1.6% and nine in ten within 7%, soft ones worst, but no intensity was compared with a measurement."}, "notes": ["By symmetry, the optical modes are 4E2, seen in Raman spectra alone; 3A1 + 3E1, seen in both Raman and infrared spectra; and 4B1, seen in neither.", "Only a few kinds of bond are examined in naming a mode's motion, so it may also stretch others.", "The lines are at their harmonic, transverse frequencies, and a negative one is imaginary. Stability away from Γ wasn't calculated. Intensities are areas, averaged over directions and for a mole of the formula as it's written. A relative one has the largest as 100, and is null where symmetry forbids the line. Brackets give the direction of the field that is absorbed. Only the main shares of the kinetic energy are given.", "r²SCAN can greatly overstate the polar distortion of a salt of Pb or Bi, and the frequencies and the static permittivity may then be well off.", "The values leave out spin–orbit coupling.", "The remaining notes are on the crystal's structure and ground state.", "r²SCAN+rVV10 puts Cu's and Ag's filled d levels too high, so such a compound's gap is typically 0.6 to 1.1 eV too narrow, and can close.", "With spin–orbit coupling a gap in r²SCAN+rVV10 is usually too narrow, so it needn't be nearer the real one than the gap without."], "caution": "Some of these results are doubtful; see the notes after them.", "values": {"infrared_active_lines": 6, "strongest_line_cm-1": 88, "its_intensity_km_per_mol": 1285, "total_intensity_km_per_mol": 2132, "highest_polar_longitudinal_frequency_cm-1": 301, "lines": [{"frequency_cm-1": -4, "symmetry": "E2", "relative_intensity": null, "raman_active": true, "kinetic_energy": "Bi 58%, Ag 28%"}, {"frequency_cm-1": 55, "symmetry": "E1 (⊥ c)", "relative_intensity": 15, "raman_active": true, "kinetic_energy": "Ag 46%, Bi 44%"}, {"frequency_cm-1": 60, "symmetry": "E2", "relative_intensity": null, "raman_active": true, "kinetic_energy": "Ag 55%, Bi 36%"}, {"frequency_cm-1": 70, "symmetry": "B1", "relative_intensity": null, "raman_active": false, "kinetic_energy": "Bi 73%"}, {"frequency_cm-1": 88, "symmetry": "E1 (⊥ c)", "relative_intensity": 100, "raman_active": true, "kinetic_energy": "Se 50%, Ag 27%, S 17%"}, {"frequency_cm-1": 94, "symmetry": "B1", "relative_intensity": null, "raman_active": false, "kinetic_energy": "Ag 82%"}, {"frequency_cm-1": 102, "symmetry": "E2", "relative_intensity": null, "raman_active": true, "kinetic_energy": "Se 69%, Ag 16%"}, {"frequency_cm-1": 116, "symmetry": "A1 (∥ c)", "relative_intensity": 0, "raman_active": true, "kinetic_energy": "Ag 71%, Bi 22%"}, {"frequency_cm-1": 148, "symmetry": "A1 (∥ c)", "relative_intensity": 6, "raman_active": true, "kinetic_energy": "Se 74%, Bi 26%"}, {"frequency_cm-1": 160, "symmetry": "B1", "relative_intensity": null, "raman_active": false, "kinetic_energy": "Se 73%, Bi 20%"}, {"frequency_cm-1": 192, "symmetry": "E2", "relative_intensity": null, "raman_active": true, "kinetic_energy": "S 82%"}, {"frequency_cm-1": 193, "symmetry": "E1 (⊥ c)", "relative_intensity": 38, "raman_active": true, "kinetic_energy": "S 75%, Se 21%"}, {"frequency_cm-1": 293, "symmetry": "A1 (∥ c)", "relative_intensity": 6, "raman_active": true, "kinetic_energy": "S 92%", "motion": "stretches Ag–S"}, {"frequency_cm-1": 301, "symmetry": "B1", "relative_intensity": null, "raman_active": false, "kinetic_energy": "S 91%", "motion": "stretches Ag–S"}]}, "structure": {"cell": {"a": 4.143, "c": 13.876}, "sites": [["Ag", "2a", 0, 0, 0], ["Bi", "2b", "1/3", "2/3", 0.2227], ["Se", "2b", "1/3", "2/3", 0.5909], ["S", "2a", 0, 0, 0.3233]], "relaxed_in": "r²SCAN+rVV10", "starting_structure": "a calculated one from the Alexandria database"}, "ground_state": {"method": "r²SCAN+rVV10", "program": "dft", "energy_above_hull_meV_per_atom": 24, "magnetic_order": "none"}, "notes_on_the_results": {"notes": ["The Born charges, as means over directions and each element's atoms, are 1.47 for Ag, 5.20 for Bi, −3.29 for Se and −3.38 for S. A line's dipole needn't follow from the mean Born charges, since their principal values run from 2.12 to 6.74 for Bi, from −3.95 to −1.98 for Se and from −4.30 to −1.55 for S.", "The lowest vibration at Γ, at 4i cm⁻¹, is too near zero to tell whether the crystal would distort."]}, "run_times": {"this_property": ["r²SCAN+rVV10 finite-difference Γ-point phonons with their ground state (8 atoms, 192 k-points): 37 s on 16 vCPUs (AMD EPYC).", "r²SCAN DFPT permittivity and Born charges with their ground state (8 atoms, 192 k-points, 676-point k-mesh for the density and further k-points of its own for the field's response): 82 s on 16 vCPUs (AMD EPYC).", "Together these used 32 vCPU-minutes."]}}